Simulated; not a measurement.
{"formula": "BiGaCr2S6", "space_group": "P2_1/m", "property": "band gap", "method": {"name": "HSE06, without phonons or spin–orbit coupling, but for the values that name the coupling", "program": "dft", "known_error": "In our tests on 44 magnetic insulators of 3d metals, HSE06 missed the measured gap, mostly an edge of absorption, by 0.7 eV on average, and was usually too wide."}, "notes": ["Whether the gap is direct is judged in the zone of the magnetic cell, which is twice as large as the crystal's primitive cell and folds its bands.", "HSE06 can open a false gap in a magnetic chalcogenide, pnictide or intermetallic compound of V, Cr, Fe, Co or Ni that is really a metal, or make a real gap far too wide: in one of our tests three times the measured one.", "That is with the moments along c, and is only an estimate, since a magnet's band edges may be other states in the two methods.", "The remaining notes are on the crystal's structure and ground state.", "r²SCAN can choose the wrong magnetic order, or give one to a crystal that really has none."], "caution": "The crystal's structure or ground state is in some doubt; see the notes after the results.", "structure": {"cell": {"a": 10.769, "b": 3.654, "c": 11.616, "beta": 115.67}, "sites": [["Bi", "2e", 0.0894, 0.25, 0.3681], ["Ga", "2e", 0.6587, 0.25, 0.9042], ["Cr", "2e", 0.244, 0.25, 0.764], ["Cr", "2e", 0.4569, 0.25, 0.3583], ["S", "2e", 0.0412, 0.25, 0.8035], ["S", "2e", 0.249, 0.25, 0.1498], ["S", "2e", 0.4499, 0.25, 0.7216], ["S", "2e", 0.6396, 0.25, 0.5684], ["S", "2e", 0.649, 0.25, 0.0928], ["S", "2e", 0.8549, 0.25, 0.3911]], "relaxed_in": "r²SCAN", "starting_structure": "a calculated one from the Open Quantum Materials Database"}, "values": {"band_gap_eV": 1.9, "gap_type": "indirect", "least_direct_gap_eV": 2.13, "band_gap_with_spin_orbit_eV": 1.77}, "ground_state": {"method": "r²SCAN", "program": "dft", "energy_above_hull_meV_per_atom": 4, "band_gap_eV": 1.35, "band_gap_with_spin_orbit_eV": 1.22, "magnetic_order": "antiferromagnetic"}, "notes_on_the_results": {"notes": ["The gap with spin–orbit coupling is HSE06's, less the 0.13 eV that the coupling takes from the gap in r²SCAN on this structure.", "The remaining notes are on the crystal's structure and ground state.", "The ground state's band edges weren't searched for again with spin–orbit coupling, so its gap with that may be too wide."]}, "run_times": {"this_property": ["HSE06 single point with band energies (40 atoms, 10 k-points, bands at 9 k-points, spin-polarised): 3.1 min on 32 vCPUs (AMD EPYC)."]}}